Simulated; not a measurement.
{"formula": "MnNiRh14", "space_group": "P4/mmm", "property": "plasma frequency and Fermi velocity", "method": {"name": "r²SCAN", "program": "The DFT code and BoltzTraP2 26.3.1", "known_error": "In our tests on 28 metals, its plasma frequencies missed the measured ones by 13% in the median and were mostly too high, most of all in the magnets Fe and FeSn, at 1.7 and 2.6 times the measured."}, "notes": ["BoltzTraP2 interpolated the bands from 4059 irreducible k-points. The sums over the Fermi surface are at 300 K, without spin–orbit coupling. The plasma frequency is Drude's, unscreened. All electrons are taken to have one mean free path λ, which isn't calculated. Correlations that make electrons heavier are left out.", "These are the figures of the magnetic order that is given, and can change much with that order.", "The remaining notes are on the crystal's structure and ground state.", "r²SCAN can give a metal moments that are too large, or that the real one lacks, and can choose the wrong order."], "structure": {"cell": {"a": 5.354, "c": 7.579}, "sites": [["Mn", "1a", 0, 0, 0], ["Ni", "1c", 0.5, 0.5, 0], ["Rh", "1b", 0, 0, 0.5], ["Rh", "1d", 0.5, 0.5, 0.5], ["Rh", "2e", 0, 0.5, 0.5], ["Rh", "2f", 0, 0.5, 0], ["Rh", "8r", 0.2511, 0.2511, 0.2483]], "relaxed_in": "r²SCAN", "starting_structure": "a calculated one from the Alexandria database"}, "values": {"plasma_frequency_eV": 5.45, "rms_fermi_velocity_1e5_m_per_s": 3.53, "resistivity_times_mean_free_path_1e-16_ohm_m2": 6.64, "lowest_plasma_frequency_eV": 4.57, "highest_plasma_frequency_eV": 5.83, "resistivity_times_mean_free_path_along_best_axis_1e-16_ohm_m2": 5.97, "resistivity_times_mean_free_path_along_worst_axis_1e-16_ohm_m2": 8.58, "spin_polarisation_of_current_percent": -25}, "ground_state": {"method": "r²SCAN", "program": "dft", "energy_above_hull_meV_per_atom": 27, "magnetic_order": "ferrimagnetic"}, "notes_on_the_results": {"notes": ["The plasma frequency is 5.83 eV in the ab plane and 4.57 along c, with a root mean square of 5.45.", "The resistivity times λ is 5.97 × 10⁻¹⁶ Ω m² in the ab plane and 8.58 along c, with a harmonic mean of 6.64.", "The mean plasma frequency is 3.33 eV for the majority spin and 4.31 eV for the minority spin, which add in squares. In these sums the two spins have 0.61 and 0.63 states per eV and atom, with root-mean-square velocities of 3.08 and 3.91 × 10⁵ m/s. With one relaxation time, the current's spin polarisation is 25%, in favour of the minority spin."]}, "run_times": {"this_property": ["r²SCAN single point with band energies, 37 runs (16 atoms, 972 k-points, spin-polarised): from 29 s (bands at 48 k-points) to 2.0 min (bands at 160 k-points) on 16 vCPUs, summing to 42 min.", "BoltzTraP2, band interpolation and Boltzmann transport, 5 runs (16 atoms): from 5 s (40 bands, 48 irreducible k-points) to 27 s (42 bands, 1,521 irreducible k-points) on 4 vCPUs (AMD EPYC), summing to 59 s.", "BoltzTraP2, band interpolation and Boltzmann transport (16 atoms, 42 bands, 4,059 irreducible k-points): 91 s on 32 vCPUs (AMD EPYC).", "Together these used 12 vCPU-hours."]}}